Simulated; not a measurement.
{"formula": "CaRh5As2", "space_group": "Immm", "property": "optical response and colour of a metal", "method": {"name": "r²SCAN", "program": "dft", "known_error": "In our tests on 21 metals, its reflectance near 633 nm missed the measured one by 4 percentage points in the median, but by 19 to 28 in copper, TiN and AuAl₂, and in an earlier test by 38 in VN."}, "notes": ["The spectrum is that of independent particles, without local fields or spin–orbit coupling. The free electrons' damping isn't calculated, but taken as 0.1 eV. The transitions between bands are smeared by 0.1 eV, and their lifetimes, which would smooth peaks and dips, are left out.", "A reflectance is a flat surface's at normal incidence, and the colour is that of its mirror reflection in daylight. They and ε are means over polarisations. The film is free-standing and has that mean ε, and the sunlight is AM1.5G. The sphere is far smaller than the wavelength, and a value for a range is a mean over photon energy.", "The lowest plasmon is taken as the first energy at which ε₁ rises through zero with an ε₂ under 2, or under 5 if that zero is sharp. The strongest peak of energy loss can lie far higher. Over 8 eV ε₁ often grazes zero, so the plasmon can be many eV wide, and another zero could have counted. Its energy hasn't been tested against measurement."], "values": {"unscreened_plasma_energy_of_free_electrons_eV": 3.67, "least_unscreened_plasma_energy_over_polarisations_eV": 3.15, "polarisation_of_plasmon_and_onset": "along b", "lowest_plasmon_eV": 15.19, "interband_onset_eV": null, "reflectance_percent": {"450 nm": 53, "550 nm": 57, "633 nm": 59, "650 nm": 60}, "permittivity_at_633_nm": {"ε1": -4.7, "ε2": 21}, "interband_ε2": {"0.5 eV": 61, "0.75 eV": 50, "1 eV": 44, "1.25 eV": 31, "1.5 eV": 29, "2 eV": 20, "3 eV": 12, "5 eV": 5.8}, "plasmonic_quality_−ε1/ε2_at_633_nm": 0.22, "colour_CIELAB": {"L*": 80, "a*": -2, "b*": 3, "C*": 3}, "sunlight_absorbed_by_an_opaque_piece_percent": 39, "daylight_through_a_10_nm_film_percent": 22, "width_of_hyperbolic_range_eV": 0.0, "absorption_of_a_small_sphere_in_water_um2_per_um3": {"400 to 700 nm": 16, "700 to 1350 nm": 4.6}, "mean_interband_ε2_from_800_to_2500_nm": 41}, "structure": {"cell": {"a": 3.906, "b": 6.986, "c": 9.576}, "sites": [["Ca", "2a", 0, 0, 0], ["Rh", "2d", 0.5, 0, 0.5], ["Rh", "8l", 0, 0.195, 0.3528], ["As", "4j", 0.5, 0, 0.253]], "relaxed_in": "r²SCAN", "starting_structure": "a calculated one from the Alexandria database"}, "ground_state": {"method": "r²SCAN", "program": "dft", "energy_above_hull_meV_per_atom": 65, "magnetic_order": "none"}, "notes_on_the_results": {"notes": ["The free electrons' plasma energy is 3.67 eV (3.9 along a, 3.9 along b and 3.2 along c). The plasmon is given for light polarised along b, where the crystal conducts best. That polarisation's ε₁ first rises through zero at 0.57 eV, but with an ε₂ of 54 that is too damped to count as a plasmon. The lowest zero that is sharp, or has little loss, is the plasmon at 15.19 eV.", "For light polarised along b, the ε₂ of the transitions between bands is already over 1 at 0.3 eV, the lowest energy that is looked at, so no onset is given. A clear window, in which it stays under 1 just above the plasmon, is looked for only where the plasmon lies under 5 eV.", "At 633 nm, depending on the polarisation, it reflects 54% along a, 61% along b and 61% along c, a contrast of 7 points.", "The absorption of a small sphere of it in water has no strong, clear peak between 0.5 and 5 eV, but rises to 66 μm² per μm³ by 5 eV. The sphere's plasmon needs ε₁ near −3.5 and a small ε₂.", "From 5.35 eV to 8 eV, the highest that is looked at, ε₁ is negative for one polarisation and positive for another, and that is the widest of several such stretches. But to count as hyperbolic it has to be larger in size than ε₂ in both, and no such range is 0.05 eV wide. Within that stretch it comes nearest at 7.73 eV, where ε is 0.25 + 3.8i along a, −1.0 + 4.1i along b and 1.0 + 4.0i along c."]}, "run_times": {"this_property": ["r²SCAN single point with independent-particle optics (8 atoms, 540 k-points, 270-point k-mesh for the optics, 134 bands, k·p interpolation between the k-points): 2.0 min on 4 vCPUs (AMD EPYC)."]}}